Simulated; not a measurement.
{"formula": "TiRhCu", "space_group": "Pnma", "property": "Bader charges", "method": {"name": "r²SCAN, with Bader's analysis of the density", "program": "our DFT code", "known_error": "In our tests on over 100 crystals, our DFT code's and VASP's mean charges of an element differed by 0.01 e in the median, and by about 0.3 e at most, in perchlorates, where our DFT code's match a calculation with all the electrons."}, "notes": ["A Bader charge is not an oxidation state: in a salt it's usually smaller, and in an alloy it also counts how the atoms share the space.", "Our own script averages the atoms' charges, and gives any maximum of the density on a bond between two like atoms of a non-metal or metalloid to those atoms.", "Electrons between the atoms, as in an electride, count as an atom's unless the density has a maximum there."], "values": {"mean_charges_e": {"Ti": 1.47, "Rh": -1.2, "Cu": -0.27}, "mean_basin_volumes_Å3": {"Ti": 9.4, "Rh": 18.9, "Cu": 13.0}}, "structure": {"cell": {"a": 5.169, "b": 4.077, "c": 7.837}, "sites": [["Ti", "4c", 0.1696, 0.25, 0.0936], ["Rh", "4c", 0.1761, 0.25, 0.4217], ["Cu", "4c", 0.0783, 0.25, 0.7533]], "relaxed_in": "r²SCAN", "starting_structure": "a calculated one from the Alexandria database"}, "ground_state": {"method": "r²SCAN", "program": "our DFT code", "energy_above_hull_meV_per_atom": 34, "magnetic_order": "none"}, "run_times": {"this_property": ["Our DFT code, r²SCAN single point with Bader charges (12 atoms, 540 k-points): 95 s on 4 vCPUs (Intel Xeon)."]}}